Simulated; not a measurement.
{"formula": "PbN2Cl2", "space_group": "C2/m", "property": "refractive index and optical absorption", "method": {"name": "r²SCAN+rVV10 by independent particles, moved to HSE06's gap, without excitons, local fields, phonons or spin–orbit coupling", "program": "dft", "known_error": "In our tests on 54 crystals with direct gaps over 1.2 eV, it missed the refractive index measured below the gap by 3% on average, while Abbe numbers were about a quarter too high, and absorption near the edge was often only half the measured."}, "notes": ["Local fields would lower the index and the absorption most for light polarised perpendicular to its layers. In our tests on four layered semiconductors, that index less the one within the layers was 0.2 to 0.6 too high, so a large birefringence may be half the real one, and a small one many times too small or of the wrong sign. If p, d or f levels of Pb form a band edge, spin–orbit coupling mixes them, which can brighten a weak or forbidden transition, though not one that parity forbids, and can shrink the spread between polarisations.", "The onsets share the error of HSE06's gap. In our tests on ten halides of Tl or Pb, HSE06 without spin–orbit coupling missed the measured gap by 0.3 eV on average, either way.", "In our tests on five halides of Tl or Pb, HSE06's gap with the coupling was 0.4 to 1.0 eV narrower than the measured one.", "Coordinates of k are in the reciprocal axes of the conventional cell.", "The remaining notes are on the crystal's structure and ground state.", "Without spin–orbit coupling, the gap in r²SCAN+rVV10 of a halide of Tl or Pb is typically about 10% too narrow.", "With spin–orbit coupling a gap in r²SCAN+rVV10 is usually too narrow, so it needn't be nearer the real one than the gap without."], "caution": "Some of these results are doubtful; see the notes after them.", "values": {"refractive_index_at_long_wavelengths": 1.8, "electronic_permittivity": 3.23, "refractive_index_at_589_nm": 1.84, "refractive_index_at_589_nm_by_polarisation": {"at 23° from c": 1.78, "along b": 1.86, "at 14° from a": 1.89}, "birefringence_at_long_wavelengths": 0.109, "birefringence_at_589_nm": 0.119, "abbe_number": 24, "onset_of_direct_absorption_at_1_per_μm_eV": 4.69, "onset_above_band_gap_eV": 0.7, "onset_of_direct_absorption_at_10_per_μm_eV": 5.18, "direct_absorption_at_589_nm_per_μm": 0, "efficiency_of_an_ideal_solar_cell_0.5_μm_thick_by_direct_absorption_percent": 0.0}, "structure": {"cell": {"a": 7.495, "b": 4.347, "c": 8.725, "beta": 99.26}, "sites": [["Pb", "2a", 0, 0, 0], ["N", "4i", 0.0468, 0, 0.458], ["Cl", "4i", 0.3658, 0, 0.1715]], "relaxed_in": "r²SCAN+rVV10", "starting_structure": "a calculated one from the Alexandria database"}, "ground_state": {"method": "r²SCAN+rVV10", "program": "dft", "energy_above_hull_meV_per_atom": 66, "magnetic_order": "none"}, "notes_on_the_results": {"notes": ["Every transition is moved up by 0.67 eV, which makes the least direct gap 4.65 eV, as in HSE06. The band gap in HSE06 is 3.99 eV, and without phonons nothing is absorbed between the two.", "The transition across r²SCAN+rVV10's least direct gap, at the zone-boundary point k = (0, 0, 0.5), is weak: its Kane energy 2|p|²/m is 0.22 eV, as a mean over polarisations. The first transition at that point whose mean Kane energy is 1 eV or more lies 0.86 eV higher.", "Some polarisation reaches 1 per μm at 4.65 eV, and at 5.02 eV all of them do, a spread of 0.37 eV. The first polarisation lies perpendicular to the ab plane and the last along b, 90° apart.", "Up to 12 eV, the mean ε₂, smoothed by 0.1 eV, has 5 peaks, of which the lowest in energy and the most prominent are 7.5 at 6.4 eV, 4.4 at 8.0 eV, 1.7 at 9.3 eV and 3.8 at 10.9 eV.", "Spin–orbit coupling, which is left out, narrows the least direct gap by 0.50 eV, and may move the onsets by as much."]}, "run_times": {"this_property": ["HSE06 single point with band energies (5 atoms, 42 k-points, bands at 6 k-points): 7 s on 16 vCPUs (Intel Xeon).", "r²SCAN+rVV10 single point with independent-particle optics (5 atoms, 128 k-points, 32-point k-mesh for the optics, 45 bands, k·p interpolation between the k-points): 31 s on 4 vCPUs (Intel Xeon).", "r²SCAN+rVV10 single point with independent-particle optics (5 atoms, 128 k-points, 1 k-point for the optics, 13 empty bands): 16 s on 4 vCPUs (Intel Xeon).", "Together these used 5.0 vCPU-minutes."]}}